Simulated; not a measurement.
{"formula": "La6Fe9Al4As", "space_group": "I4/mcm", "property": "magnetic ground state among collinear orders", "method": {"name": "r²SCAN", "program": "dft", "known_error": "On metals of V to Ni other than oxides and halides in our tests, it told rightly whether a magnet has a net moment or is an antiferromagnet in 82 of 96, made strong magnets' net moments 14% too large on average, and gave moments to 13 of 22 that have no magnetic order. Its competing phases and elements may have used any of our builds. Put on one zero, their energies agreed within 0.13 meV per atom in nine of ten, but about one magnetic run in fifty ended in another state."}, "notes": ["The moments are spins alone, and a site's is that within a sphere whose radius is about 0.4 of its atom's shortest bond.", "A label such as La1 counts that element's sites, in the structure's order.", "r²SCAN puts the magnetic metals Cr, Fe and Co too low in energy beside many of their compounds, so one that has been made can seem unstable, most of all where that element is among its competing phases.", "Plain r²SCAN's moments in the antiferromagnetic metals that we tested were about right where the measured ones are large, but 1 to 2 μB too high where those are about 2 μB or less. Plain r²SCAN also gives moments, small or large, to many metals that have no magnetic order."], "caution": "Some of these results are doubtful; see the notes after them.", "structure": {"cell": {"a": 8.199, "c": 24.129}, "sites": [["La", "8f", 0, 0, 0.1087], ["La", "16l", 0.1712, 0.6712, 0.1916], ["Fe", "4d", 0, 0.5, 0], ["Fe", "16k", 0.07, 0.2097, 0], ["Fe", "16l", 0.1763, 0.6763, 0.0553], ["Al", "16l", 0.1177, 0.6177, 0.4068], ["As", "4a", 0, 0, 0.25]], "relaxed_in": "r²SCAN", "starting_structure": "a calculated one from the Materials Project"}, "values": {"magnetic_order": "antiferromagnetic", "kind_of_order_is_decided_in_this_method": false, "net_moment_μB_per_formula_unit": 0.0, "site_moments_μB": {"La1": [0.28, -0.28], "La2": [0.13, -0.13], "Fe1": [2.31, -2.31], "Fe2": [2.75, -2.75], "Fe3": [2.66, -2.66], "Al": [0.08, -0.08]}, "list_of_orders": [{"order": "the ground state's order (spins opposed in none of the Fe1–Fe2 pairs at 2.44 Å, none of the Fe1–Fe3 pairs at 2.45 Å, none of the Fe2–Fe3 pairs at 2.50 Å and all of the Fe3–Fe3 pairs at 9.44 Å)", "energy_meV_per_magnetic_atom": -1.1}, {"order": "parallel spins", "energy_meV_per_magnetic_atom": 0}, {"order": "spins opposed in none of the Fe1–Fe2 pairs at 2.44 Å, none of the Fe1–Fe3 pairs at 2.45 Å, all of the Fe2–Fe3 pairs at 2.50 Å and all of the Fe3–Fe3 pairs at 9.44 Å", "energy_meV_per_magnetic_atom": 121}, {"order": "spins opposed in all of the Fe1–Fe2 pairs at 2.44 Å, none of the Fe1–Fe3 pairs at 2.45 Å, none of the Fe2–Fe3 pairs at 2.50 Å and all of the Fe3–Fe3 pairs at 9.44 Å", "energy_meV_per_magnetic_atom": 158}]}, "ground_state": {"method": "r²SCAN", "program": "dft", "energy_above_hull_meV_per_atom": 53}, "notes_on_the_results": {"notes": ["By their coarse meshes of k-points, the list's energies can be several meV off.", "The magnetic order is undecided, since the lowest states are too close to rank with confidence. One of them has a net moment of 21.5 μB per formula unit, and the values are for another. Spins are parallel out to 9.45 Å, and opposed in all of the Fe3–Fe3 pairs at 9.55 Å and in none of the Fe1–Fe2 pairs at 9.59 Å. The spins form (001) layers 1.3 to 9.4 Å apart, three up and three down.", "This is the lowest state found from 25 collinear starts. The list's distances and energies, per Fe, are from rougher runs with fewer k-points, on the structure relaxed from parallel spins. With the two compared states relaxed and with the full k-points, this state lies 2.5 meV per Fe below parallel spins. The list leaves out further states, from +133 up."]}}